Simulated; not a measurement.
{"formula": "VP4", "space_group": "C2/c", "property": "barrier to an atom's migration", "of": {"atom": "P", "mechanism": "vacancy", "path": "the easiest"}, "method": {"name": "r²SCAN in a supercell, on paths from nudged elastic bands in the learned potential PET-OMat", "program": "The DFT code, with UPET 0.3.1 and ASE 3.30 for the paths", "known_error": "Neutral vacancies in crystals with a gap weren't tested against measurements, but plain r²SCAN missed 15 measured barriers of other vacancies by 0.12 eV on average; the highest of those barriers is about 0.6 eV; none of those tests was on a magnet."}, "notes": ["The barrier is the least energy, above the lowest form of one isolated vacancy, at which the hops that were found join into an endless path. The energy to make the vacancy, its binding to other defects, and zero-point motion are left out.", "The supercell has 60 atoms and repeats every 9.4 Å, with the crystal's lattice held. The supercell is neutral, but its vacancy may pass charge to the crystal's bands, and a real one may be charged.", "The potential's own figures and the size corrections come from structures that the learned potential PET-OMat relaxed and DFT didn't. The potential was trained on PBE.", "Each energy has its own size correction, for the strain between the defect and its periodic copies, which the potential finds in a cell of 240 atoms.", "An element's sites are numbered in the order in which the structure lists them.", "The search follows a limited number of forms and hops, and can miss a lower path.", "Fixed settings of the search for hops, unless a run says otherwise: BFGS relaxes the defect's forms to 0.015 eV/Å or for 150 steps, whichever comes first. Each hop is first relaxed halfway along, in up to 5 of the roomiest ways past the atoms in between. Only hops that may bear on a barrier, and a few more, get a band, by one of those ways. Another way gets one only if its middle lies below that band's top, so a lower way can be missed. A band starts with 5 to 9 images between its ends, and has springs of 1 eV/Å² and the improved tangent. FIRE moves it to 0.3 eV/Å or for 25 steps, and then, with its top image climbing and looser limits for the others, to 0.04 eV/Å or for 80 steps. A band that passes a resting place is split there. A top image that hasn't settled is then moved on its own, by BFGS. A hop is given up if its ends relax to other places, if over 0.12 eV/Å is left on its top image, or if an atom jumps over 2.2 Å between images. In a larger cell BFGS relaxes each form and saddle to 0.01 eV/Å or for 110 steps, with a saddle kept from moving along its unstable mode, or along its band if none is found. It counts as lost there if its fastest atom's distance to one of its 4 nearest neighbours changes by over 0.3 Å. Any band still running 120 minutes into the search is stopped, and so is any relaxation at 180 minutes.", "Fixed settings of the denser bands in PET-OMat: up to 12 hops that still have no saddle, and may decide the easiest path or the barrier that was asked for, get such bands from two starts, and keep the lower. Those have 7 to 35 images between their ends, whatever number the run has set, and springs of 5 eV/Å². FIRE moves them whole for up to 250 steps, and only then do their top images climb, by BFGS. They are given up 220 minutes into the search, and in this potential the search's other two limits on time are 180 minutes longer than usual.", "Fixed settings of DFT's correction of a hop: it takes up to 10 quasi-Newton steps, which start from the potential's force constants and move no atom over 0.2 Å. They end once the next is predicted to change the energy by under 0.02 eV, or 0.06 after the last that is allowed, and that change is added. A saddle whose first forces reach 0.15 eV/Å (rms) is also tested by a step off it, if any step is left.", "The remaining notes are on the crystal's structure and ground state.", "r²SCAN can choose the wrong magnetic order, or give one to a crystal that really has none."], "caution": "Some of these results are doubtful; see the notes after them.", "structure": {"cell": {"a": 5.308, "b": 11.088, "c": 6.072, "beta": 112.01}, "sites": [["V", "4e", 0, 0.0678, 0.25], ["P", "8f", 0.2227, 0.4112, 0.3228], ["P", "8f", 0.223, 0.2705, 0.8135]], "relaxed_in": "r²SCAN", "starting_structure": "a measured one from the Crystallography Open Database"}, "values": {"barrier_eV": 0.65, "path_crosses_the_crystal": "along [101]", "hops_calculated_in_DFT": [{"between": "P2 and P2", "length_Å": 2.2, "direction": "in the ac plane", "saddle_above_the_lowest_form_eV": 0.65}], "neighbours_of_the_moving_atom": {"at_the_limiting_saddle": "5 V at 3.39 to 3.72 Å and 4 P at 2.34 to 2.44 Å", "nearest_other_atom_there": "P at 3.67 Å", "nearest_V_there_had_they_not_moved": "3.35 to 3.64 Å", "nearest_V_when_it_is_on_its_lattice_site": "1 at 2.44 Å"}, "size_correction_in_the_barrier_eV": -0.02, "by_the_learned_potential_alone": {"barrier_eV": 0.6, "energies_along_the_limiting_hop_without_size_correction_eV": [0.0, 0.17, 0.55, 0.61, 0.55, 0.18, 0.01], "limiting_hop_bows_by_Å": 0.3}}, "ground_state": {"method": "r²SCAN", "program": "dft", "energy_above_hull_meV_per_atom": 0, "magnetic_order": "antiferromagnetic"}, "notes_on_the_results": {"notes": ["As the potential relaxes it, without DFT, the vacancy is lowest at P2. It is 0.33 eV higher at P1.", "The path also needs 1 other kind of hop, with a lower saddle, which this calculation left to the potential.", "With the vacancy at rest the supercell has an empty level that is no higher than the top of the crystal's valence band, so the vacancy itself is probably charged.", "The supercell's net moment is 0.8 μB with the vacancy at rest, and 0.5 at the saddle. Each was started from one pattern of spins, and other states of the spins or orbitals, which weren't searched, could shift the barrier.", "On the potential's vacancy and saddle, r²SCAN found forces of 0.15 eV/Å (rms). Relaxing them in r²SCAN moved atoms by up to 0.12 Å. That took 1 step for the vacancy and 1 step for the saddle.", "Of 27 candidate hops, the potential has a finished band for 22. With no correction for the cell's size, it has the limiting hop's top at 0.61 eV. The lowest hops that this calculation left to the potential are one from P2 to P2, of 2.22 Å, with its top at 0.38 eV; one from P2 to P1, of 2.24 Å, at 0.70 eV; one from P1 to P1, of 2.19 Å in the ac plane, at 1.25 eV. Those with no finished band include one from P2 to P1, of 4.86 Å, whose roughly relaxed middle lies at 2.41 eV.", "By the potential alone, on structures that it relaxed and with its size corrections, joining hops into one network in the ac plane takes 0.62 eV more than its own easiest path.", "Joining hops into one network in all three directions takes 2.51 eV without a size correction, by a calculation that rests partly on structures which only the potential relaxed.", "For such a defect a potential can be much farther from DFT than for a simple ion in a salt. To the potential this lattice is stretched, with a mean tension of 3.0 GPa, which can shift its own values. PET-OMat takes no spins as input, and learned mostly from parallel ones.", "In the supercell the potential has 0.61 eV for the saddle that limits its own easiest path, and on the same structures, with no atom moved, a second potential, MACE-MPA-0, has 0.60 eV.", "The remaining notes are on the crystal's structure and ground state.", "Calculated moments can open a gap as narrow as this crystal's in one that is really a metal, as r²SCAN's do in TaSe₂, though a real gap may also be wider."]}, "run_times": {"this_property": ["The learned potential PET-OMat, relaxations and nudged elastic bands for a vacancy's hops, then single points of the smaller cell in MACE-MPA-0 (59 atoms, at least 22 paths, minima and saddles relaxed again with 239 atoms): 21 min on 16 vCPUs (Intel Xeon).", "The learned potential PET-OMat, finite-difference Hessian to precondition DFT's steps, 2 runs (59 atoms): 36 s each on 4 vCPUs (AMD EPYC).", "r²SCAN single point, 2 runs (59 atoms, 6 k-points, spin-polarised): 22 to 28 s each on 16 vCPUs (AMD EPYC).", "r²SCAN single point, 3 runs (59 atoms, 6 k-points, spin-polarised): 15 to 26 s each on 16 vCPUs (AMD EPYC), summing to 59 s.", "Together these used 6.0 vCPU-hours."]}}